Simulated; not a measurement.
{"material": "Y on GaN(10-10)", "family": "contacts to nitride semiconductors", "design": {"semiconductor": "GaN", "face": "(10-10)", "contact": "Y"}, "name": "Y on GaN(10-10)", "semiconductor": "GaN", "semiconductor_face": "(10-10)", "contact": "Y", "contact_structure": "hcp", "contact_space_group": "P6_3/mmc", "spin": "none, so any magnetic order is left out", "terminating_element": null, "segregated_element": null, "method": "Periodic cells of alternating semiconductor and contact, each with two interfaces and its own orientation of the contact, which takes the strain. The learned potential PET-MAD chose each cell's endings and arrangement. Our DFT code then relaxed all but the semiconductor's middle in r²SCAN (PAW, 480 eV). A barrier joins r²SCAN's Fermi level to the bulk's HSE06 band edges through the electrostatic potential in that middle, with spin–orbit coupling in the valence edge. It and the interface energy are means of the cell's two interfaces. The interface energy is against the bulk semiconductor and the strained contact, whose strain energy is the learned potential's, at the chemical potentials given, which are in the middle of any range that is left free, and against the pure element for any added atoms. That with no reservoir has each cell at the potentials that favour it least, of those that the two crystals allow. A relaxation has settled once its forces are under 0.12 eV/Å and the next step promises under 0.03 eV, or once they are under 0.35 eV/Å and two steps have gained under 0.03 eV.", "check_against_measurements": {"summary": "This method failed its comparison with measurements on such contacts. Against published electron barriers of 13 contacts on GaN and AlN, it was 1.16 eV off (root mean square), though studies of n-type and p-type layers differ by more than that among themselves. Within one study, the difference between two contacts was 1.00 eV off, which is worse than the 0.42 eV of predicting none. AlGaN₂, BN, most compounds and interface energies are unchecked. That comparison came before the search was made to favour stoichiometric faces, and a rerun of most of its cases was still worse than predicting none. The calculated gaps of GaN and AlN are 3.15 and 5.61 eV, against a measured 3.43 (Liu et al., MRS Proceedings) and 6.02 (Physical Review B 82, 075208, 2010). So these values are this method's, and aren't known to be a real contact's.", "properties": {}}, "notes": ["every interface is clean and at 0 K; the search lets the outer 3 to 4 Å of each crystal mix, which for a reactive metal can take up most or all of the contact, as that may be only 11 Å thick", "the search is short and can miss the lowest arrangement, and the barriers have no image lowering or band bending", "the k-mesh is shifted to leave out the zone's centre, so states at a band's very edge aren't sampled; a negative barrier means that the Fermi level lies in the band, and its size is rough", "VASP supplied the band edges' small steps from the k-mesh to the true extrema, and the spin–orbit shift", "in choosing the cells, any more or less N than a stoichiometric face has was priced at whichever end of the semiconductor's range of chemical potentials favours it least"], "caution": "Some of these results are doubtful; see the notes after them.", "electron_barrier_eV": 0.44, "hole_barrier_eV": 2.71, "hse06_band_gap_eV": 3.15, "interface_energy_J_per_m2": -2.21, "interface_energy_with_no_reservoir_J_per_m2": -2.05, "values_are": "means over the cells", "cells_without_a_result": 0, "barrier_standard_error_eV": 0.27, "barrier_standard_error_is": "from the 0.27 eV by which such a contact's cells usually scatter", "chemical_potentials_against_the_elements_eV": {"Ga": -0.65, "N": -0.65, "Y": 0.0}, "cells": [{"contact_face": "(0001)", "contact_strains_percent": [-0.1, -6.0], "area_angstrom2": 33.1, "formula": "Ga29N30Y21", "electron_barrier_eV": 0.44, "hole_barrier_eV": 2.71, "interface_energy_J_per_m2": -2.21, "rough_electron_barriers_at_the_semiconductors_upper_and_lower_faces_from_the_field_in_its_middle_eV": [0.24, 0.65], "k_mesh": [6, 6, 1], "largest_force_eV_per_angstrom": 0.113, "relaxation_settled": true, "thickest_mixed_layer_angstrom": 3.2, "contact_atoms": 21, "contact_atoms_over_3.6_angstrom_from_the_semiconductors": 6, "structure_from_the_learned_potential": {"lattice_angstrom": [[3.188, 5.194, 0.0], [-3.188, 5.194, 0.0], [0.827, 0.691, 39.387]], "species": ["Y", "Y", "Y", "Y", "Ga", "Y", "Y", "Y", "N", "N", "Y", "Ga", "Ga", "N", "N", "N", "N", "Ga", "Ga", "Ga", "Ga", "N", "N", "Ga", "N", "Ga", "N", "Ga", "N", "Ga", "N", "Ga", "N", "Ga", "N", "Ga", "N", "Ga", "N", "Ga", "N", "Ga", "N", "Ga", "N", "Ga", "N", "Ga", "N", "Ga", "N", "Ga", "N", "Ga", "N", "Ga", "Ga", "N", "N", "Ga", "Ga", "N", "N", "Y", "Y", "N", "N", "Y", "Y", "Ga", "Ga", "Y", "Y", "Y", "Y", "Y", "Y", "Y", "Y", "Y"], "cartesian_positions_angstrom": [[-0.155, 5.161, -16.484], [-0.444, 1.811, -16.132], [-0.454, 8.542, -15.879], [-1.763, 5.431, -13.872], [1.455, 5.463, -13.7], [-0.036, 2.873, -12.483], [-0.046, 7.937, -12.25], [1.591, 5.377, -10.486], [-1.601, 2.908, -10.47], [1.599, 3.029, -10.444], [-1.607, 5.281, -10.413], [0.015, 2.586, -9.256], [-0.012, 7.773, -9.213], [-0.003, 5.857, -9.11], [-0.004, 0.668, -9.11], [-0.001, 3.242, -7.433], [0.0, 8.444, -7.417], [-0.004, 10.403, -7.316], [0.002, 5.198, -7.315], [1.597, 7.786, -6.455], [-1.597, 7.785, -6.454], [-1.594, 5.831, -6.412], [1.592, 5.832, -6.41], [1.594, 5.194, -4.577], [1.593, 3.238, -4.623], [-1.594, 5.194, -4.578], [-1.594, 3.237, -4.623], [0.0, 2.599, -3.682], [0.0, 0.642, -3.682], [0.0, 7.792, -3.682], [0.0, 5.836, -3.682], [0.0, 0.002, -1.841], [0.0, 8.433, -1.841], [0.0, 5.196, -1.841], [0.0, 3.239, -1.841], [1.594, 2.599, -0.92], [-1.594, 5.836, -0.92], [-1.594, 2.599, -0.92], [1.594, 5.836, -0.92], [-1.594, 5.196, 0.92], [-1.594, 3.239, 0.92], [1.594, 5.196, 0.92], [1.594, 3.239, 0.92], [0.0, 7.792, 1.841], [0.0, 5.836, 1.841], [0.0, 2.599, 1.841], [0.0, 0.642, 1.841], [0.0, 5.196, 3.682], [0.0, 3.239, 3.682], [0.0, 0.002, 3.682], [0.0, 8.433, 3.682], [-1.593, 2.609, 4.572], [1.594, 5.851, 4.587], [1.593, 2.598, 4.606], [-1.595, 5.83, 4.629], [1.596, 5.218, 6.365], [-1.594, 5.167, 6.435], [-1.591, 3.216, 6.456], [1.592, 3.245, 6.498], [0.052, 7.764, 7.365], [-0.053, 2.574, 7.386], [0.003, 5.776, 7.452], [-0.001, 0.587, 7.457], [1.602, 4.673, 9.157], [-1.582, 6.312, 9.247], [-0.158, 8.122, 9.299], [0.162, 2.926, 9.334], [-1.623, 3.028, 10.655], [1.519, 2.831, 11.865], [0.306, 5.596, 11.968], [2.912, 5.543, 11.98], [1.624, 7.503, 14.209], [-1.514, 5.766, 14.366], [1.687, 4.255, 14.688], [0.496, 2.333, 17.321], [0.5, 5.879, 17.407], [0.588, 9.298, 17.367], [1.671, 7.626, 20.252], [-1.628, 5.817, 20.359], [1.694, 4.055, 20.243]]}, "structure_relaxed_in_r2scan": {"lattice_angstrom": [[3.188, 5.194, 0.0], [-3.188, 5.194, 0.0], [1.095, 0.431, 39.291]], "species": ["Y", "Y", "Y", "Y", "Ga", "Y", "Y", "Y", "N", "N", "Y", "Ga", "Ga", "N", "N", "N", "N", "Ga", "Ga", "Ga", "Ga", "N", "N", "Ga", "N", "Ga", "N", "Ga", "N", "Ga", "N", "Ga", "N", "Ga", "N", "Ga", "N", "Ga", "N", "Ga", "N", "Ga", "N", "Ga", "N", "Ga", "N", "Ga", "N", "Ga", "N", "Ga", "N", "Ga", "N", "Ga", "Ga", "N", "N", "Ga", "Ga", "N", "N", "Y", "Y", "N", "N", "Y", "Y", "Ga", "Ga", "Y", "Y", "Y", "Y", "Y", "Y", "Y", "Y", "Y"], "cartesian_positions_angstrom": [[-0.287, 5.327, -16.44], [-0.801, 2.07, -15.91], [-0.798, 8.626, -15.854], [-1.998, 5.39, -13.893], [1.39, 5.414, -13.601], [-0.104, 2.94, -12.478], [-0.138, 7.821, -12.364], [1.646, 5.403, -10.494], [-1.545, 2.898, -10.411], [1.656, 3.059, -10.385], [-1.578, 5.241, -10.439], [0.077, 2.579, -9.251], [0.031, 7.77, -9.23], [0.029, 5.846, -9.116], [0.057, 0.657, -9.092], [0.021, 3.239, -7.404], [0.022, 8.434, -7.393], [0.02, 10.392, -7.326], [0.02, 5.196, -7.339], [1.616, 7.782, -6.464], [-1.578, 7.782, -6.461], [-1.572, 5.832, -6.405], [1.612, 5.832, -6.408], [1.595, 5.193, -4.591], [1.596, 3.237, -4.61], [-1.591, 5.192, -4.59], [-1.591, 3.235, -4.611], [0.0, 2.599, -3.682], [0.0, 0.642, -3.682], [0.0, 7.792, -3.682], [0.0, 5.836, -3.682], [0.0, 0.002, -1.841], [0.0, 8.433, -1.841], [0.0, 5.196, -1.841], [0.0, 3.239, -1.841], [1.594, 2.599, -0.92], [-1.594, 5.836, -0.92], [-1.594, 2.599, -0.92], [1.594, 5.836, -0.92], [-1.594, 5.196, 0.92], [-1.594, 3.239, 0.92], [1.594, 5.196, 0.92], [1.594, 3.239, 0.92], [0.0, 7.792, 1.841], [0.0, 5.836, 1.841], [0.0, 2.599, 1.841], [0.0, 0.642, 1.841], [0.0, 5.196, 3.682], [0.0, 3.239, 3.682], [0.0, 0.002, 3.682], [0.0, 8.433, 3.682], [-1.594, 2.604, 4.585], [1.594, 5.846, 4.575], [1.594, 2.597, 4.619], [-1.594, 5.833, 4.604], [1.594, 5.22, 6.392], [-1.595, 5.176, 6.451], [-1.595, 3.226, 6.422], [1.593, 3.248, 6.46], [0.05, 7.773, 7.366], [-0.054, 2.583, 7.371], [-0.002, 5.793, 7.419], [0.001, 0.602, 7.42], [1.594, 4.668, 9.248], [-1.598, 6.376, 9.325], [-0.133, 8.146, 9.256], [0.126, 2.953, 9.265], [-1.612, 3.101, 10.648], [1.543, 2.846, 12.15], [0.281, 5.584, 11.994], [2.962, 5.544, 11.996], [1.568, 7.558, 14.178], [-1.471, 5.78, 14.484], [1.728, 4.323, 14.858], [0.377, 2.293, 17.298], [0.392, 5.917, 17.582], [0.601, 9.313, 17.436], [1.688, 7.641, 20.28], [-1.689, 5.818, 20.525], [1.665, 3.978, 20.137]]}}], "notes_on_the_results": {"notes": ["in cell 1 one or more of the contact's atoms have at least four N neighbours, as in their nitride, which the mixed layer's thickness can miss; the barrier is that of this reacted interface", "at electron barriers under 0.29 eV the Fermi level is inside r²SCAN's own conduction band, whose electrons may hold the barrier up", "in its cell the two crystals have mixed, so the interface isn't abrupt: the barrier there is that of the mixed layer found, and not of the contact's own crystal and face, and the interface energy includes the heat of that reaction, as far as this thin cell and short search let it go", "the search could add or remove atoms at the chemical potentials given, as if from a reservoir, and the interface energy includes what that gained; had the two crystals been their only source, with pure elements left over, the same cells would give −2.05 J/m², or less if those elements reacted in turn"]}, "run_times": ["structure search with the learned potential PET-MAD (80 atoms): 465 s on 16 vCPUs (AMD EPYC).", "r²SCAN relaxation in our DFT code (80 atoms): 171 s on 16 vCPUs (AMD EPYC).", "r²SCAN single point in our DFT code (80 atoms): 286 s on 16 vCPUs (AMD EPYC)."]}